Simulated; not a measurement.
{"formula": "BaGa2Ge2O8", "space_group": "P2_1/c", "property": "the electronic and static permittivities, Born charges and optical vibrations at Γ", "method": {"name": "the dielectric response, starting from the crystal as relaxed in LDA", "program": "our DFT code", "run_in": "LDA", "as_run": ["Our DFT code calculated the response to a field and the vibrations at Γ by perturbation theory in LDA, for the relaxed crystal."], "by_quantity": ["birefringence: LDA, of the electrons alone, at long wavelengths; in size", "refractive index: LDA, of the electrons alone, at long wavelengths"], "in_general": "Perturbation theory gives the electronic permittivity and, except in most magnets, the Born charges. Where it can't take the ground state's functional, another stands in. Harmonic vibrations give the ions' part. Against measurements, r²SCAN's electronic permittivity was typically 5% off (HSE06's 2%), at worst 31% high or 66% low, and the top frequency 3%. Across 120 crystals, r²SCAN's static permittivity was typically 4% off below 20, and 21% above. Our DFT code gives the electrons' response and force constants. A repeat uses VASP. Our own scripts take slopes where runs give only forces or Berry phases, impose symmetry and sum rules, find the modes, and apply Gonze and Lee's formulas."}, "notes": ["Our DFT code calculated the response to a field and the vibrations at Γ by perturbation theory in LDA, for the relaxed crystal."], "structure": {"cell": {"a": 8.65, "b": 9.822, "c": 9.26, "beta": 90.39}, "sites": [["Ba", "4e", 0.2496, 0.0882, 0.1091], ["Ga", "4e", 0.07, 0.6917, 0.0603], ["Ga", "4e", 0.4342, 0.0785, 0.7305], ["Ge", "4e", 0.0625, 0.0818, 0.7375], ["Ge", "4e", 0.4388, 0.696, 0.0637], ["O", "4e", 0.0106, 0.079, 0.3019], ["O", "4e", 0.0605, 0.6319, 0.6222], ["O", "4e", 0.0653, 0.1924, 0.5918], ["O", "4e", 0.2458, 0.0843, 0.8185], ["O", "4e", 0.26, 0.6368, 0.0075], ["O", "4e", 0.4286, 0.1922, 0.5776], ["O", "4e", 0.4377, 0.6344, 0.6215], ["O", "4e", 0.4876, 0.0907, 0.2989]], "relaxed_in": "LDA", "starting_structure": "a measured one from the Crystallography Open Database"}, "values": {"electronic_permittivity": 3.11, "static_permittivity": 7.6, "refractive_index": 1.765, "birefringence": 0.025, "lowest_optical_vibration_at_Γ_in_cm⁻¹": 49, "highest_vibration_at_Γ_without_the_longitudinal_shift_in_cm⁻¹": 874, "highest_vibration_at_Γ_with_the_longitudinal_shift_in_cm⁻¹": 891}, "notes_on_the_results": {"notes": ["Electronic permittivity ε∞, with the ions held: 3.15 along b, and from 3.07 to 3.12 in the plane of a and c, with a mean of 3.11. Well below the gap and above the vibrations, the mean gives a refractive index of 1.765, and the birefringence is 0.025.", "Born charges in e, as means over directions, with their range over an element's sites: Ba +2.77, Ga +2.73 to +2.78, Ge +3.11 to +3.16, O −1.87 to −1.70.", "Static permittivity, with the ions free and the cell held: 7.38 along b, and from 7.59 to 7.74 in the plane of a and c, with a mean of 7.57. Of the 4.46 that the ions add to the mean, 0.32 comes from the vibration at 106 cm⁻¹ (kinetic energy 51% Ba, 18% Ge, 16% Ga and 15% O). The lowest vibration that adds 0.1 or more is at 49 cm⁻¹ (39% O, 28% Ge and 27% Ga), and adds 0.28. The polar vibrations' mean frequency, weighted by what each adds and taken over inverse squares, is 125 cm⁻¹.", "Optical vibrations at Γ, without the longitudinal shift, run from 49 to 874 cm⁻¹, and number 153. The lowest one's kinetic energy is 39% O, 28% Ge and 27% Ga, and the highest one's 90% O. With the field that a long polar wave brings, the highest frequency in any direction is 891 cm⁻¹."]}, "run_times": {"this_calculation": ["Our DFT code, LDA DFPT Γ-point phonons, permittivity and Born charges with their ground state (52 atoms, 16 k-points, further k-points of its own for the field's response): 7.7 min on 16 vCPUs (Intel Xeon)."]}}